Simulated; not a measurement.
{"fragment": "Si3H8", "formula": "Si3H8", "covered_by": "iPr-amd*, 2 in the cell, or 1.3 a nm²", "abbreviations": {"iPr-amd": "N,N'-diisopropylacetamidinate, C8H17N2"}, "face": "NiSi(111)", "about": "Part of a network of reactions for the thermal atomic layer deposition of NiSi on itself. The slab was cut from the crystal at rev-vdW-DF2's lattice (a = 5.156, b = 3.364, c = 5.600 Å), and is 8.2 Å thick, with its lowest 57% of atoms held and Ni and Si outermost. In rev-vdW-DF2 it had the lowest surface energy, by only 1 to 3%, of 39 endings of 9 low-index faces that aren't polar, each in its smallest cell, at chemical potentials midway between those of the film's equilibria with its two neighbouring solids. In rev-vdW-DF2's tests of this slab with Cl, CO and an adatom, a finer k-mesh than the energies' moved an energy of adsorption by up to 0.01 eV (0.8%), a wider cell (where the site was the same) by 0.009 eV (0.7%), and more held layers by 0.03 eV (2.3%), where the percentages are of those energies' mean size.", "method": "Plane-wave PAW DFT in our DFT code. rev-vdW-DF2 made the structures and vibrations, from starts that learned potentials proposed, and r²SCAN+rVV10, optB88-vdW and RPBE are single points on those structures. optB88-vdW is close kin to rev-vdW-DF2, so their agreement shows little. RPBE has no dispersion, so it binds large fragments too weakly, to the slab and to each other. A star marks what is adsorbed. Energies are electronic, with no zero-point energy unless they say so. PET-MAD ran with D3 dispersion. The slab is Ni56Si64, with its lowest 68 atoms held, in a cell of 1.54 nm² by 30 Å, with a dipole correction. Its k-mesh is 2×2 shifted for structures and 3×3 shifted for energies, which are extrapolated from a Gaussian smearing of 0.2 eV. Each energy had a search for lower electronic states. rev-vdW-DF2's also tested for a magnet, and the other methods have spin only where it found one. In a bond or a structure the slab's atoms are marked (s) and the layer's (l), and z is from the slab's highest atom under the layer alone. Atoms count as bonded within 1.22 times the sum of their covalent radii plus 0.1 Å, and hollows of different stacking aren't told apart. Wavenumbers are with the slab held still, so by the reduced mass the stretch of a bond to one of its atoms is too low, by up to about half where that atom is much the lighter. The layer is held still too, so the stretch of a heavy atom's bond to one of its light atoms can be several times too low. The layer's copies are spectators, and whatever the equation names is added to them. Every structure has that same count, which stay whole on the slab but are arranged anew, and its energy is taken against the layer alone, as its own search arranged it, which needn't be the lowest way. What is added can squeeze the spectators into the rest of a small cell, which can cost more than on a wide face at this coverage. Only a metal atom that is added, bare or in a complex, may bond to spectators, and not if one of its ligands is their like. Any other bond to one counts as another species, and so as another step. Whether such a layer would form, or last at a process's temperature, isn't tested here.", "the_layer_alone_in_rev-vdW-DF2": {"copies_by_their_bonds": {"N to 1 Ni; N to 1 Si": 2}}, "known_errors": ["Against 9 binding energies of H, O and small molecules on Ru, Rh and Ir, derived from measurements, the mean absolute error was 0.33 eV (29% of the mean size) in rev-vdW-DF2, 0.49 (43%) in r²SCAN+rVV10, 0.33 (29%) in optB88-vdW and 0.29 (25%) in RPBE. In rev-vdW-DF2, all of them were too strong. RPBE's error is mostly that of NH₃ and two alkanes, which it binds too weakly or not at all. In rev-vdW-DF2, 7 differences between them of over 0.2 eV (0.61 on average) were 25% off, and 100% had the right sign. So rev-vdW-DF2 missed our pass mark (0.2 eV and 25%, with differences under 50% off and 85% right in sign). Trends between faces are barely tested. No measured case had a halogen, a precursor or a large ligand, or was on Mo or a compound.", "That check is of clean faces. Among spectators only two values were checked, water's binding among O on Ru and CO's barrier to burning among O on Rh (with 0.44 of a layer, against the measured 0.5), and the mean absolute error was 0.18 eV (20% of the mean size) in rev-vdW-DF2, 0.33 (37%) in r²SCAN+rVV10, 0.18 (21%) in optB88-vdW and 0.27 (30%) in RPBE. These are too few for a pass.", "A lower arrangement may exist. A fragment that is no step's reactant has seldom had such a start.", "Of 161 random states and tops on covered faces, a search twice as long from another seed found one lower by over 0.1 eV for 29 (18%), by 1.12 eV at most, and only a higher one for 25. It found one for 1 of the 2 that had none.", "In 14 random cases with no spin in the narrower cells, VASP's r²SCAN+rVV10 gave the saddles' heights over their two ends within 0.008 eV of this program's on average (1.0% of their mean size), and 0.04 eV at worst."], "search": "The learned potential PET-MAD relaxed 56 starts, and then 32 changes to the lowest. The starts brought the free molecule down onto the layer or into a hole in it, or took its poses from the clean face, so a lower form may lie behind a barrier. Some were set aside, as it broke up (8 starts); a spectator broke up (2 starts). Another learned potential relaxed the lowest again. DFT relaxed 4 of the proposed structures.", "reaction": "Si3H8(g) → Si3H8*", "its_energy_eV": {"covered": {"rev-vdW-DF2": -0.52, "r²SCAN+rVV10": -0.5, "optB88-vdW": -0.69, "RPBE": 0.28, "range": "0.97 eV, 195% of their mean size (0.19 eV without RPBE)", "signs": "differ, but only by RPBE's"}, "clean": {"rev-vdW-DF2": -0.6, "r²SCAN+rVV10": -0.63, "optB88-vdW": -0.67, "RPBE": 0.28}}, "entrance": "PET-MAD pressed the molecule through the layer onto the slab and lifted it off in several ways, and DFT relaxed only the highest point of the lowest one or two, with the height of its centre held and springs that keep its bonds from stretching far, which can raise it. A point whose layer then moved by over 0.8 Å is passed over, so the easiest way in may be lower. It lay 4.4 Å from the slab, and at -0.22 eV against the free molecule in rev-vdW-DF2. So no clear barrier over the gas was seen, but the potential may hide one further in. The layer moved by up to 0.3 Å in that relaxation, so a point further in may lie higher.", "in_rev-vdW-DF2": {"bonded": "it lies clear of the slab", "bonded_on_the_clean_face": "no bond to the slab", "bonds_to_the_slab_Å": "none, and the nearest contact is 3.03 Å", "own_bonds_Å": {"Si1–H2": 1.49, "Si1–H3": 1.5, "Si1–H4": 1.49, "Si1–Si5": 2.35, "Si5–H6": 1.5, "Si5–H7": 1.5, "Si5–Si8": 2.35, "Si8–H9": 1.5, "Si8–H10": 1.5, "Si8–H11": 1.5}, "bader_charge_e": -0.03, "bader_charges_e": {"Si1": 2.01, "Si5": 1.24, "Si8": 1.89}, "work_function_eV": {"the_layer_alone": 3.34, "with_it": 3.53}, "wavenumbers_cm-1": "31 34 43 50 65 86 112 122 210 326 378 405 426 444 552 576 674 676 814 855 878 897 907 917 926 2115 2126 2129 2136 2143 2145 2151 2159", "to_the_nearest_spectators_Å": ["Si8–H(l) 3.26", "Si1–H(l) 3.38"], "structure_Å": "Si1 0.00 0.00 3.35; H2 -0.35 1.13 2.44; H3 -1.24 -0.50 4.03; H4 0.62 -1.12 2.58; Si5 1.50 0.69 5.02; H6 2.78 1.19 4.42; H7 0.92 1.81 5.83; Si8 1.93 -1.11 6.45; H9 0.71 -1.39 7.29; H10 2.22 -2.35 5.67; H11 3.08 -0.87 7.37; H(l) 4.06 -1.75 4.07; H(l) -2.93 1.29 2.27"}, "notes": ["Some of the clean face's values are from a cell of another width."], "doubts": ["Some of these results are doubtful; see the notes after them."], "notes_on_the_results": {"doubts": ["In rev-vdW-DF2 2 of 4 starts of Si3H8* didn't stay as they were. The lowest of those became SiH3SiH2SiH2* + H*, 0.83 eV below the given state, which may be short-lived.", "On PET-MAD 9 of 56 starts of Si3H8* broke up, so it may split where it reaches the slab, as most of those starts put it in a ready hole in the layer. Its state is only the lowest that stayed whole.", "In rev-vdW-DF2 3 of 5 starts of Si3H8* on the clean face didn't stay as they were. The lowest of those became SiH3SiH2SiH2* + H*, 0.87 eV below the given state, which may be short-lived."]}, "run_times": ["a search for a fragment's layers with the learned potential PET-MAD (228 atoms): 4,192 s on 16 vCPUs (AMD EPYC).", "anneals by molecular dynamics, and relaxations with a learned potential, and not DFT (174 atoms): 88 s on one shared H100.", "relaxations with a learned potential, and not DFT, 2 runs (174 to 185 atoms): 2 to 3 s each on one shared H100.", "rev-vdW-DF2 relaxation of a slab in our DFT code, 8 runs (174 to 185 atoms): 318 to 1,636 s each on 16 vCPUs (AMD EPYC, Intel Xeon).", "rev-vdW-DF2 single point on a slab in our DFT code, with a search for lower electronic states, 6 runs (174 to 185 atoms): 58 to 3,635 s each on 16 vCPUs (AMD EPYC, Intel Xeon).", "a search for a fragment's poses with the learned potential PET-MAD (131 atoms): 1,126 s on 16 vCPUs (AMD EPYC).", "a search for a fragment's poses among spectators with the learned potential PET-MAD (185 atoms): 2,876 s on 16 vCPUs (Intel Xeon).", "r²SCAN+rVV10 single point on a slab in our DFT code, with a search for lower electronic states, 4 runs (174 to 185 atoms): 359 to 738 s each on 16 vCPUs (AMD EPYC, Intel Xeon).", "optB88-vdW single point on a slab in our DFT code, with a search for lower electronic states, 4 runs (174 to 185 atoms): 123 to 210 s each on 16 vCPUs (AMD EPYC, Intel Xeon).", "RPBE single point on a slab in our DFT code, with a search for lower electronic states, 4 runs (174 to 185 atoms): 81 to 126 s each on 16 vCPUs (AMD EPYC, Intel Xeon).", "rev-vdW-DF2 force constants of an adsorbate by finite differences in our DFT code, 2 runs (185 atoms): 714 to 1,008 s each on 16 vCPUs (AMD EPYC).", "rev-vdW-DF2 relaxation with a molecule's height held in our DFT code, with the learned potential PET-MAD choosing the steps, 2 runs (185 atoms): 309 to 546 s each on 16 vCPUs (AMD EPYC, Intel Xeon).", "a run of our DFT code that needed more memory (185 atoms): 634 s on 16 vCPUs (Intel Xeon).", "rev-vdW-DF2 single point on a slab in our DFT code, with a search for lower electronic states (185 atoms): 359 s on 32 vCPUs (AMD EPYC)."]}